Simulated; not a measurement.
{"formula": "BaTe2", "space_group": "C2/m", "property": "band gap under pressure", "method": {"name": "r²SCAN+rVV10, from cells of slightly less and more volume with the shape and atoms relaxed, at 0 K", "program": "dft", "known_error": "In our tests of r²SCAN on nine mostly stiff crystals without moments, the gap's dE/d ln V was on average 1.0 eV from the measured one and its dE/dP 7 meV per GPa, though a soft crystal's error per GPa can be many times that."}, "notes": ["Its molecules, chains or layers are only weakly bound to one another, so the modulus, and any slope per GPa, is rough.", "The slopes leave out spin–orbit coupling, which can change them."], "caution": "Some of these results are doubtful; see the notes after them.", "structure": {"cell": {"a": 11.308, "b": 4.654, "c": 4.674, "beta": 102.36}, "sites": [["Ba", "2a", 0, 0, 0], ["Te", "4i", 0.3723, 0, 0.4537]], "relaxed_in": "r²SCAN+rVV10", "starting_structure": "a calculated one from the Alexandria database"}, "values": {"gap_slope_with_pressure_meV_per_GPa": -22.4, "gap_slope_with_log_volume_eV": 0.42, "least_direct_gap_slope_with_log_volume_eV": 2.45, "hydrostatic_bulk_modulus_GPa": 18.8}, "ground_state": {"method": "r²SCAN+rVV10", "program": "dft", "energy_above_hull_meV_per_atom": 85, "band_gap_eV": 0.25, "band_gap_with_spin_orbit_eV": 0.24, "magnetic_order": "none"}, "notes_on_the_results": {"notes": ["With 1% less and more volume (steps of 0.01 in ln V), and the shape and atoms relaxed, the pressure changes by +0.19 and −0.18 GPa, which is a bulk modulus of 18.8 GPa. Each 1% of volume changes a by 0.44%, b by 0.17% and c by 0.20%, and the angles too.", "The r²SCAN+rVV10 gap changes by −3 meV when squeezed and by +5 meV when stretched, so dE/d ln V is 0.42 eV and dE/dP is −22.4 meV per GPa.", "The least direct gap changes by −24 meV when squeezed and by +25 meV when stretched, so its dE/d ln V is 2.45 eV and its dE/dP is −130.6 meV per GPa.", "In this method a strain lowers the structure's energy, so it is mechanically unstable, and these results are for it with its symmetry kept.", "A slope of under 1 eV in the volume is within the method's error, so even its sign is unsure.", "The remaining notes are on the crystal's structure and ground state.", "The crystal lies 85 meV per atom above another structure of this formula, one from the Materials Project in space group I4/mcm.", "In r²SCAN+rVV10, a gap as narrow as this crystal's is often half the real one, or less."]}, "run_times": {"this_property": ["r²SCAN+rVV10 relaxation in a fixed cell, 9 runs (3 atoms, 360 k-points): from 3 s (1 step) to 9 s (4 steps) on 16 vCPUs, summing to 49 s.", "r²SCAN+rVV10 single point with band energies, 3 runs (3 atoms): from 6 s (216 k-points, bands at 269 k-points) to 7 s (192 k-points, bands at 265 k-points) on 4 vCPUs (AMD EPYC), summing to 19 s.", "Together these used 14 vCPU-minutes."]}}